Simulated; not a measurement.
{"series": "Pairs of H in oxygen vacancies in amorphous In–Ga–Zn oxide (In:Ga:Zn = 2:1:2)", "what_changes": "the site, named by the metals about the O that was taken out", "about": "These values are gathered from the members' own records, and the series may have further members that aren't given here. A pair of members is compared in the methods that have both. The methods disagree on it if two put it in opposite orders, each by more than any stated margin, and it's otherwise too close to tell if one is within that margin. Signs are counted likewise. A percentage is null where the mean size is within the margin. Agreement between methods doesn't show that they're right.", "quantities": [{"quantity": "the level (+2/0) from the conduction edge, in eV", "methods_and_checks": ["Plane-wave PAW DFT, in periodic amorphous cells of about 72 metal atoms that a learned potential quenched and r²SCAN relaxed. r²SCAN found the structures, and the hybrids are single points there. DD-PBE0 has 1/ε∞ of exact exchange, and HISS is a double range-separated hybrid. \"HSE06, relaxed\" is no single point, but has each structure converged again in HSE06. At each charge DFT relaxed starting structures about the site, and for a full shell that stayed there a learned potential proposed more. The lowest form at the site was taken, which needn't be the lowest in the cell. Where hops were searched, it then settled, step by step, into any lower minimum that it reaches with its electrons kept, either over less than 0.2 eV or, if that minimum is no hop away, by a way no higher than its lowest hop. Values are for the settled form unless they say otherwise. At charge 0 only forms with both H on metals were searched, and others may lie lower. At +2, which was searched less widely, the pair is H₂, or one H on metal with a hydroxyl near it. A formation energy has the Fermi level at the conduction edge, counts O from ½O₂ and H from ½H₂ at rest, and has Kumagai and Oba's correction for a charge's images. A level (q/q′) is the Fermi level at which those charges tie. Levels are counted from the same method's conduction edge in the perfect cell, with its atoms at rest, so a negative one is in the gap and a positive one in the band. A site that has no such form, as one that traps nothing, has no value. From each method's conduction edge, 29 levels lay on average 0.57 eV higher in r²SCAN than in the RPA with G₀W₀'s edge, and 0.40 higher in HSE06 (19 and 14% of G₀W₀'s gap). DD-PBE0's and HISS's differed from the RPA's by 2 and 5% of it (root mean squares), though their gaps are 17% wider. In a larger sample r²SCAN's offset from the RPA was about 60% greater in Ga₂O₃ than in In-rich films, and HSE06's 35% (from seven and eight levels), so both probably understate a fall in levels with Ga. Shallow forms may ionise in a larger cell, and are commonest in films with little Ga. We found no measured thermodynamic level or formation energy of this defect in an amorphous film, so those and their trends with composition are unchecked. HSE06's gap of amorphous InGaZnO₄ is 21% under measured ones, and DD-PBE0's and HISS's are 8 to 9% over."], "members": [{"member": "cell 1, site 81 (InGaZn2)", "r²SCAN": 0.8, "HSE06": 0.65, "DD-PBE0": 0.28, "HISS": 0.28, "HSE06, relaxed": 0.61}, {"member": "cell 2, site 93 (In2GaZn)", "r²SCAN": 0.7, "HSE06": 0.6, "DD-PBE0": 0.24, "HISS": 0.27, "HSE06, relaxed": 0.55}, {"member": "cell 3, site 116 (In3Ga)", "r²SCAN": 0.97, "HSE06": 0.81, "DD-PBE0": 0.45, "HISS": 0.44, "HSE06, relaxed": 0.77}, {"member": "cell 4, site 117 (In2Zn2)", "r²SCAN": 1.05, "HSE06": 0.89, "DD-PBE0": 0.53, "HISS": 0.55}, {"member": "cell 5, site 157 (InGaZn)", "r²SCAN": 0.97, "HSE06": 0.8, "DD-PBE0": 0.44, "HISS": 0.49, "HSE06, relaxed": 0.76}, {"member": "cell 6, site 87 (In3Zn)", "r²SCAN": 0.89, "HSE06": 0.75, "DD-PBE0": 0.39, "HISS": 0.46, "HSE06, relaxed": 0.73}, {"member": "cell 7, site 105 (In2Zn)", "r²SCAN": 0.95, "HSE06": 0.82, "DD-PBE0": 0.46, "HISS": 0.49}], "agreement": {"margin": 0.05, "all methods": {"on_each_member's_sign": {"agree": 7, "disagree": 0}, "on_each_pair's_order": {"agree": 14, "disagree": 0, "too_close_to_tell": 7}}, "HSE06 against r²SCAN": {"on_each_member's_sign": {"agree": 7, "disagree": 0}, "on_each_pair's_order": {"agree": 16, "disagree": 0, "too_close_to_tell": 5}, "mean_difference": -0.144, "mean_absolute_difference_as_percent_of_the_mean_size": 16.0, "mean_absolute_difference_in_changes_between_members_as_percent_of_their_mean_size": 19.7}, "DD-PBE0 against r²SCAN": {"on_each_member's_sign": {"agree": 7, "disagree": 0}, "on_each_pair's_order": {"agree": 16, "disagree": 0, "too_close_to_tell": 5}, "mean_difference": -0.506, "mean_absolute_difference_as_percent_of_the_mean_size": 55.9, "mean_absolute_difference_in_changes_between_members_as_percent_of_their_mean_size": 19.7}, "HISS against r²SCAN": {"on_each_member's_sign": {"agree": 7, "disagree": 0}, "on_each_pair's_order": {"agree": 14, "disagree": 0, "too_close_to_tell": 7}, "mean_difference": -0.479, "mean_absolute_difference_as_percent_of_the_mean_size": 52.9, "mean_absolute_difference_in_changes_between_members_as_percent_of_their_mean_size": 35.4}, "HSE06, relaxed against r²SCAN": {"on_each_member's_sign": {"agree": 5, "disagree": 0}, "on_each_pair's_order": {"agree": 7, "disagree": 0, "too_close_to_tell": 3}, "mean_difference": -0.182, "mean_absolute_difference_as_percent_of_the_mean_size": 21.0, "mean_absolute_difference_in_changes_between_members_as_percent_of_their_mean_size": 22.5}}}, {"quantity": "the level (+2/0) from the conduction edge once each charge has made the most downhill of its lowest few hops, if any, in eV", "methods_and_checks": ["Plane-wave PAW DFT, in periodic amorphous cells of about 72 metal atoms that a learned potential quenched and r²SCAN relaxed. r²SCAN found the structures, and the hybrids are single points there. DD-PBE0 has 1/ε∞ of exact exchange, and HISS is a double range-separated hybrid. \"HSE06, relaxed\" is no single point, but has each structure converged again in HSE06. At each charge DFT relaxed starting structures about the site, and for a full shell that stayed there a learned potential proposed more. The lowest form at the site was taken, which needn't be the lowest in the cell. Where hops were searched, it then settled, step by step, into any lower minimum that it reaches with its electrons kept, either over less than 0.2 eV or, if that minimum is no hop away, by a way no higher than its lowest hop. Values are for the settled form unless they say otherwise. At charge 0 only forms with both H on metals were searched, and others may lie lower. At +2, which was searched less widely, the pair is H₂, or one H on metal with a hydroxyl near it. A formation energy has the Fermi level at the conduction edge, counts O from ½O₂ and H from ½H₂ at rest, and has Kumagai and Oba's correction for a charge's images. A level (q/q′) is the Fermi level at which those charges tie. Levels are counted from the same method's conduction edge in the perfect cell, with its atoms at rest, so a negative one is in the gap and a positive one in the band. A site that has no such form, as one that traps nothing, has no value. From each method's conduction edge, 29 levels lay on average 0.57 eV higher in r²SCAN than in the RPA with G₀W₀'s edge, and 0.40 higher in HSE06 (19 and 14% of G₀W₀'s gap). DD-PBE0's and HISS's differed from the RPA's by 2 and 5% of it (root mean squares), though their gaps are 17% wider. In a larger sample r²SCAN's offset from the RPA was about 60% greater in Ga₂O₃ than in In-rich films, and HSE06's 35% (from seven and eight levels), so both probably understate a fall in levels with Ga. Shallow forms may ionise in a larger cell, and are commonest in films with little Ga. We found no measured thermodynamic level or formation energy of this defect in an amorphous film, so those and their trends with composition are unchecked. HSE06's gap of amorphous InGaZnO₄ is 21% under measured ones, and DD-PBE0's and HISS's are 8 to 9% over."], "members": [{"member": "cell 1, site 81 (InGaZn2)", "r²SCAN": 0.8, "HSE06": 0.65, "DD-PBE0": 0.28, "HISS": 0.28, "HSE06, relaxed": 0.61}, {"member": "cell 2, site 93 (In2GaZn)", "r²SCAN": 0.7, "HSE06": 0.6, "DD-PBE0": 0.24, "HISS": 0.27, "HSE06, relaxed": 0.55}, {"member": "cell 3, site 116 (In3Ga)", "r²SCAN": 0.97, "HSE06": 0.81, "DD-PBE0": 0.45, "HISS": 0.44, "HSE06, relaxed": 0.77}, {"member": "cell 4, site 117 (In2Zn2)", "r²SCAN": 0.78, "HSE06": 0.61, "DD-PBE0": 0.27, "HISS": 0.36}, {"member": "cell 5, site 157 (InGaZn)", "r²SCAN": 0.59, "HSE06": 0.37, "DD-PBE0": 0.01, "HISS": 0.08}, {"member": "cell 6, site 87 (In3Zn)", "r²SCAN": 0.71, "HSE06": 0.48, "DD-PBE0": 0.14, "HISS": 0.23}, {"member": "cell 7, site 105 (In2Zn)", "r²SCAN": 0.95, "HSE06": 0.82, "DD-PBE0": 0.46, "HISS": 0.49}], "agreement": {"margin": 0.05, "all methods": {"on_each_member's_sign": {"agree": 6, "disagree": 0, "too_close_to_tell": 1}, "on_each_pair's_order": {"agree": 15, "disagree": 0, "too_close_to_tell": 6}}, "HSE06 against r²SCAN": {"on_each_member's_sign": {"agree": 7, "disagree": 0}, "on_each_pair's_order": {"agree": 16, "disagree": 0, "too_close_to_tell": 5}, "mean_difference": -0.166, "mean_absolute_difference_as_percent_of_the_mean_size": 21.1, "mean_absolute_difference_in_changes_between_members_as_percent_of_their_mean_size": 34.1}, "DD-PBE0 against r²SCAN": {"on_each_member's_sign": {"agree": 6, "disagree": 0, "too_close_to_tell": 1}, "on_each_pair's_order": {"agree": 16, "disagree": 0, "too_close_to_tell": 5}, "mean_difference": -0.521, "mean_absolute_difference_as_percent_of_the_mean_size": 66.4, "mean_absolute_difference_in_changes_between_members_as_percent_of_their_mean_size": 30.6}, "HISS against r²SCAN": {"on_each_member's_sign": {"agree": 7, "disagree": 0}, "on_each_pair's_order": {"agree": 16, "disagree": 0, "too_close_to_tell": 5}, "mean_difference": -0.479, "mean_absolute_difference_as_percent_of_the_mean_size": 60.9, "mean_absolute_difference_in_changes_between_members_as_percent_of_their_mean_size": 32.4}, "HSE06, relaxed against r²SCAN": {"on_each_member's_sign": {"agree": 3, "disagree": 0}, "on_each_pair's_order": {"agree": 3, "disagree": 0}, "mean_difference": -0.18, "mean_absolute_difference_as_percent_of_the_mean_size": 21.9, "mean_absolute_difference_in_changes_between_members_as_percent_of_their_mean_size": 18.5}}}, {"quantity": "the formation energy at charge +2, in eV", "methods_and_checks": ["Plane-wave PAW DFT, in periodic amorphous cells of about 72 metal atoms that a learned potential quenched and r²SCAN relaxed. r²SCAN found the structures, and the hybrids are single points there. DD-PBE0 has 1/ε∞ of exact exchange, and HISS is a double range-separated hybrid. \"HSE06, relaxed\" is no single point, but has each structure converged again in HSE06. At each charge DFT relaxed starting structures about the site, and for a full shell that stayed there a learned potential proposed more. The lowest form at the site was taken, which needn't be the lowest in the cell. Where hops were searched, it then settled, step by step, into any lower minimum that it reaches with its electrons kept, either over less than 0.2 eV or, if that minimum is no hop away, by a way no higher than its lowest hop. Values are for the settled form unless they say otherwise. At charge 0 only forms with both H on metals were searched, and others may lie lower. At +2, which was searched less widely, the pair is H₂, or one H on metal with a hydroxyl near it. A formation energy has the Fermi level at the conduction edge, counts O from ½O₂ and H from ½H₂ at rest, and has Kumagai and Oba's correction for a charge's images. A level (q/q′) is the Fermi level at which those charges tie. Levels are counted from the same method's conduction edge in the perfect cell, with its atoms at rest, so a negative one is in the gap and a positive one in the band. A site that has no such form, as one that traps nothing, has no value. From each method's conduction edge, 29 levels lay on average 0.57 eV higher in r²SCAN than in the RPA with G₀W₀'s edge, and 0.40 higher in HSE06 (19 and 14% of G₀W₀'s gap). DD-PBE0's and HISS's differed from the RPA's by 2 and 5% of it (root mean squares), though their gaps are 17% wider. In a larger sample r²SCAN's offset from the RPA was about 60% greater in Ga₂O₃ than in In-rich films, and HSE06's 35% (from seven and eight levels), so both probably understate a fall in levels with Ga. Shallow forms may ionise in a larger cell, and are commonest in films with little Ga. We found no measured thermodynamic level or formation energy of this defect in an amorphous film, so those and their trends with composition are unchecked. HSE06's gap of amorphous InGaZnO₄ is 21% under measured ones, and DD-PBE0's and HISS's are 8 to 9% over."], "members": [{"member": "cell 1, site 81 (InGaZn2)", "r²SCAN": 2.35, "HSE06": 2.59, "DD-PBE0": 3.32, "HISS": 3.57, "HSE06, relaxed": 2.64}, {"member": "cell 2, site 93 (In2GaZn)", "r²SCAN": 2.52, "HSE06": 2.66, "DD-PBE0": 3.37, "HISS": 3.45, "HSE06, relaxed": 2.72}, {"member": "cell 3, site 116 (In3Ga)", "r²SCAN": 2.38, "HSE06": 2.49, "DD-PBE0": 3.22, "HISS": 3.45, "HSE06, relaxed": 2.55}, {"member": "cell 4, site 117 (In2Zn2)", "r²SCAN": 1.66, "HSE06": 1.71, "DD-PBE0": 2.4, "HISS": 2.41}, {"member": "cell 5, site 157 (InGaZn)", "r²SCAN": 2.38, "HSE06": 2.69, "DD-PBE0": 3.42, "HISS": 3.68, "HSE06, relaxed": 2.75}, {"member": "cell 6, site 87 (In3Zn)", "r²SCAN": 2.44, "HSE06": 2.58, "DD-PBE0": 3.31, "HISS": 3.39, "HSE06, relaxed": 2.63}, {"member": "cell 7, site 105 (In2Zn)", "r²SCAN": 1.62, "HSE06": 1.73, "DD-PBE0": 2.44, "HISS": 2.62}], "agreement": {"margin": 0.05, "all methods": {"on_each_member's_sign": {"agree": 7, "disagree": 0}, "on_each_pair's_order": {"agree": 11, "disagree": 5, "too_close_to_tell": 5}}, "HSE06 against r²SCAN": {"on_each_member's_sign": {"agree": 7, "disagree": 0}, "on_each_pair's_order": {"agree": 14, "disagree": 1, "too_close_to_tell": 6}, "mean_difference": 0.157, "mean_absolute_difference_as_percent_of_the_mean_size": 7.2, "mean_absolute_difference_in_changes_between_members_as_percent_of_their_mean_size": 24.9}, "DD-PBE0 against r²SCAN": {"on_each_member's_sign": {"agree": 7, "disagree": 0}, "on_each_pair's_order": {"agree": 13, "disagree": 1, "too_close_to_tell": 7}, "mean_difference": 0.876, "mean_absolute_difference_as_percent_of_the_mean_size": 39.9, "mean_absolute_difference_in_changes_between_members_as_percent_of_their_mean_size": 28.7}, "HISS against r²SCAN": {"on_each_member's_sign": {"agree": 7, "disagree": 0}, "on_each_pair's_order": {"agree": 11, "disagree": 5, "too_close_to_tell": 5}, "mean_difference": 1.03, "mean_absolute_difference_as_percent_of_the_mean_size": 47.0, "mean_absolute_difference_in_changes_between_members_as_percent_of_their_mean_size": 54.8}, "HSE06, relaxed against r²SCAN": {"on_each_member's_sign": {"agree": 5, "disagree": 0}, "on_each_pair's_order": {"agree": 4, "disagree": 1, "too_close_to_tell": 5}, "mean_difference": 0.244, "mean_absolute_difference_as_percent_of_the_mean_size": 10.1, "mean_absolute_difference_in_changes_between_members_as_percent_of_their_mean_size": 125.0}}}, {"quantity": "the formation energy at charge 0, in eV", "methods_and_checks": ["Plane-wave PAW DFT, in periodic amorphous cells of about 72 metal atoms that a learned potential quenched and r²SCAN relaxed. r²SCAN found the structures, and the hybrids are single points there. DD-PBE0 has 1/ε∞ of exact exchange, and HISS is a double range-separated hybrid. \"HSE06, relaxed\" is no single point, but has each structure converged again in HSE06. At each charge DFT relaxed starting structures about the site, and for a full shell that stayed there a learned potential proposed more. The lowest form at the site was taken, which needn't be the lowest in the cell. Where hops were searched, it then settled, step by step, into any lower minimum that it reaches with its electrons kept, either over less than 0.2 eV or, if that minimum is no hop away, by a way no higher than its lowest hop. Values are for the settled form unless they say otherwise. At charge 0 only forms with both H on metals were searched, and others may lie lower. At +2, which was searched less widely, the pair is H₂, or one H on metal with a hydroxyl near it. A formation energy has the Fermi level at the conduction edge, counts O from ½O₂ and H from ½H₂ at rest, and has Kumagai and Oba's correction for a charge's images. A level (q/q′) is the Fermi level at which those charges tie. Levels are counted from the same method's conduction edge in the perfect cell, with its atoms at rest, so a negative one is in the gap and a positive one in the band. A site that has no such form, as one that traps nothing, has no value. From each method's conduction edge, 29 levels lay on average 0.57 eV higher in r²SCAN than in the RPA with G₀W₀'s edge, and 0.40 higher in HSE06 (19 and 14% of G₀W₀'s gap). DD-PBE0's and HISS's differed from the RPA's by 2 and 5% of it (root mean squares), though their gaps are 17% wider. In a larger sample r²SCAN's offset from the RPA was about 60% greater in Ga₂O₃ than in In-rich films, and HSE06's 35% (from seven and eight levels), so both probably understate a fall in levels with Ga. Shallow forms may ionise in a larger cell, and are commonest in films with little Ga. We found no measured thermodynamic level or formation energy of this defect in an amorphous film, so those and their trends with composition are unchecked. HSE06's gap of amorphous InGaZnO₄ is 21% under measured ones, and DD-PBE0's and HISS's are 8 to 9% over."], "members": [{"member": "cell 1, site 81 (InGaZn2)", "r²SCAN": 3.94, "HSE06": 3.88, "DD-PBE0": 3.89, "HISS": 4.13, "HSE06, relaxed": 3.87}, {"member": "cell 2, site 93 (In2GaZn)", "r²SCAN": 3.93, "HSE06": 3.86, "DD-PBE0": 3.85, "HISS": 4.0, "HSE06, relaxed": 3.83}, {"member": "cell 3, site 116 (In3Ga)", "r²SCAN": 4.31, "HSE06": 4.12, "DD-PBE0": 4.13, "HISS": 4.34, "HSE06, relaxed": 4.09}, {"member": "cell 4, site 117 (In2Zn2)", "r²SCAN": 3.75, "HSE06": 3.49, "DD-PBE0": 3.47, "HISS": 3.51, "HSE06, relaxed": 3.51}, {"member": "cell 5, site 157 (InGaZn)", "r²SCAN": 4.32, "HSE06": 4.28, "DD-PBE0": 4.3, "HISS": 4.65, "HSE06, relaxed": 4.27}, {"member": "cell 6, site 87 (In3Zn)", "r²SCAN": 4.22, "HSE06": 4.08, "DD-PBE0": 4.09, "HISS": 4.31, "HSE06, relaxed": 4.08}, {"member": "cell 7, site 105 (In2Zn)", "r²SCAN": 3.52, "HSE06": 3.37, "DD-PBE0": 3.37, "HISS": 3.6, "HSE06, relaxed": 3.37}], "agreement": {"margin": 0.05, "all methods": {"on_each_member's_sign": {"agree": 7, "disagree": 0}, "on_each_pair's_order": {"agree": 17, "disagree": 1, "too_close_to_tell": 3}}, "HSE06 against r²SCAN": {"on_each_member's_sign": {"agree": 7, "disagree": 0}, "on_each_pair's_order": {"agree": 18, "disagree": 0, "too_close_to_tell": 3}, "mean_difference": -0.13, "mean_absolute_difference_as_percent_of_the_mean_size": 3.3, "mean_absolute_difference_in_changes_between_members_as_percent_of_their_mean_size": 26.2}, "DD-PBE0 against r²SCAN": {"on_each_member's_sign": {"agree": 7, "disagree": 0}, "on_each_pair's_order": {"agree": 18, "disagree": 0, "too_close_to_tell": 3}, "mean_difference": -0.127, "mean_absolute_difference_as_percent_of_the_mean_size": 3.2, "mean_absolute_difference_in_changes_between_members_as_percent_of_their_mean_size": 29.1}, "HISS against r²SCAN": {"on_each_member's_sign": {"agree": 7, "disagree": 0}, "on_each_pair's_order": {"agree": 17, "disagree": 1, "too_close_to_tell": 3}, "mean_difference": 0.0786, "mean_absolute_difference_as_percent_of_the_mean_size": 3.7, "mean_absolute_difference_in_changes_between_members_as_percent_of_their_mean_size": 53.8}, "HSE06, relaxed against r²SCAN": {"on_each_member's_sign": {"agree": 7, "disagree": 0}, "on_each_pair's_order": {"agree": 18, "disagree": 0, "too_close_to_tell": 3}, "mean_difference": -0.139, "mean_absolute_difference_as_percent_of_the_mean_size": 3.5, "mean_absolute_difference_in_changes_between_members_as_percent_of_their_mean_size": 24.1}}}, {"quantity": "the energy of filling the same site's vacancy from H₂, from charge 0 to 0, for each H and with electrons at the conduction edge, in eV", "methods_and_checks": ["Plane-wave PAW DFT, in periodic amorphous cells of about 72 metal atoms that a learned potential quenched and r²SCAN relaxed. r²SCAN found the structures, and the hybrids are single points there. DD-PBE0 has 1/ε∞ of exact exchange, and HISS is a double range-separated hybrid. \"HSE06, relaxed\" is no single point, but has each structure converged again in HSE06. At each charge DFT relaxed starting structures about the site, and for a full shell that stayed there a learned potential proposed more. The lowest form at the site was taken, which needn't be the lowest in the cell. Where hops were searched, it then settled, step by step, into any lower minimum that it reaches with its electrons kept, either over less than 0.2 eV or, if that minimum is no hop away, by a way no higher than its lowest hop. Values are for the settled form unless they say otherwise. At charge 0 only forms with both H on metals were searched, and others may lie lower. At +2, which was searched less widely, the pair is H₂, or one H on metal with a hydroxyl near it. A formation energy has the Fermi level at the conduction edge, counts O from ½O₂ and H from ½H₂ at rest, and has Kumagai and Oba's correction for a charge's images. A level (q/q′) is the Fermi level at which those charges tie. Levels are counted from the same method's conduction edge in the perfect cell, with its atoms at rest, so a negative one is in the gap and a positive one in the band. A site that has no such form, as one that traps nothing, has no value. From each method's conduction edge, 29 levels lay on average 0.57 eV higher in r²SCAN than in the RPA with G₀W₀'s edge, and 0.40 higher in HSE06 (19 and 14% of G₀W₀'s gap). DD-PBE0's and HISS's differed from the RPA's by 2 and 5% of it (root mean squares), though their gaps are 17% wider. In a larger sample r²SCAN's offset from the RPA was about 60% greater in Ga₂O₃ than in In-rich films, and HSE06's 35% (from seven and eight levels), so both probably understate a fall in levels with Ga. Shallow forms may ionise in a larger cell, and are commonest in films with little Ga. We found no measured thermodynamic level or formation energy of this defect in an amorphous film, so those and their trends with composition are unchecked. HSE06's gap of amorphous InGaZnO₄ is 21% under measured ones, and DD-PBE0's and HISS's are 8 to 9% over."], "members": [{"member": "cell 1, site 81 (InGaZn2)", "r²SCAN": -0.19, "HSE06": -0.17, "DD-PBE0": -0.19, "HISS": -0.34, "HSE06, relaxed": -0.16}, {"member": "cell 2, site 93 (In2GaZn)", "r²SCAN": 0.0, "HSE06": 0.1, "DD-PBE0": 0.08, "HISS": -0.04, "HSE06, relaxed": 0.09}, {"member": "cell 3, site 116 (In3Ga)", "r²SCAN": 0.18, "HSE06": 0.19, "DD-PBE0": 0.17, "HISS": 0.05, "HSE06, relaxed": 0.18}, {"member": "cell 4, site 117 (In2Zn2)", "note": "The bare vacancy is shallow in r²SCAN.", "r²SCAN": 0.19, "HSE06": 0.17, "DD-PBE0": 0.15, "HISS": -0.01, "HSE06, relaxed": 0.18}, {"member": "cell 5, site 157 (InGaZn)", "r²SCAN": 0.42, "HSE06": 0.49, "DD-PBE0": 0.48, "HISS": 0.45, "HSE06, relaxed": 0.48}, {"member": "cell 6, site 87 (In3Zn)", "r²SCAN": 0.21, "HSE06": 0.31, "DD-PBE0": 0.3, "HISS": 0.26, "HSE06, relaxed": 0.31}, {"member": "cell 7, site 105 (In2Zn)", "note": "The bare vacancy is shallow in r²SCAN.", "r²SCAN": 0.03, "HSE06": 0.12, "DD-PBE0": 0.1, "HISS": 0.1, "HSE06, relaxed": 0.14}], "agreement": {"margin": 0.05, "all methods": {"on_each_member's_sign": {"agree": 3, "disagree": 0, "too_close_to_tell": 4}, "on_each_pair's_order": {"agree": 14, "disagree": 1, "too_close_to_tell": 6}}, "HSE06 against r²SCAN": {"on_each_member's_sign": {"agree": 5, "disagree": 0, "too_close_to_tell": 2}, "on_each_pair's_order": {"agree": 16, "disagree": 0, "too_close_to_tell": 5}, "mean_difference": 0.0529, "mean_absolute_difference_as_percent_of_the_mean_size": 33.6, "mean_absolute_difference_in_changes_between_members_as_percent_of_their_mean_size": 25.3}, "DD-PBE0 against r²SCAN": {"on_each_member's_sign": {"agree": 5, "disagree": 0, "too_close_to_tell": 2}, "on_each_pair's_order": {"agree": 16, "disagree": 0, "too_close_to_tell": 5}, "mean_difference": 0.0357, "mean_absolute_difference_as_percent_of_the_mean_size": 28.7, "mean_absolute_difference_in_changes_between_members_as_percent_of_their_mean_size": 26.6}, "HISS against r²SCAN": {"on_each_member's_sign": {"agree": 3, "disagree": 0, "too_close_to_tell": 4}, "on_each_pair's_order": {"agree": 14, "disagree": 1, "too_close_to_tell": 6}, "mean_difference": -0.0529, "mean_absolute_difference_as_percent_of_the_mean_size": 54.9, "mean_absolute_difference_in_changes_between_members_as_percent_of_their_mean_size": 56.8}, "HSE06, relaxed against r²SCAN": {"on_each_member's_sign": {"agree": 5, "disagree": 0, "too_close_to_tell": 2}, "on_each_pair's_order": {"agree": 15, "disagree": 0, "too_close_to_tell": 6}, "mean_difference": 0.0543, "mean_absolute_difference_as_percent_of_the_mean_size": 32.8, "mean_absolute_difference_in_changes_between_members_as_percent_of_their_mean_size": 25.7}}}, {"quantity": "the energy of filling the same site's vacancy from H₂, from charge +2 to 0, for each H and with electrons at the conduction edge, in eV", "methods_and_checks": ["Plane-wave PAW DFT, in periodic amorphous cells of about 72 metal atoms that a learned potential quenched and r²SCAN relaxed. r²SCAN found the structures, and the hybrids are single points there. DD-PBE0 has 1/ε∞ of exact exchange, and HISS is a double range-separated hybrid. \"HSE06, relaxed\" is no single point, but has each structure converged again in HSE06. At each charge DFT relaxed starting structures about the site, and for a full shell that stayed there a learned potential proposed more. The lowest form at the site was taken, which needn't be the lowest in the cell. Where hops were searched, it then settled, step by step, into any lower minimum that it reaches with its electrons kept, either over less than 0.2 eV or, if that minimum is no hop away, by a way no higher than its lowest hop. Values are for the settled form unless they say otherwise. At charge 0 only forms with both H on metals were searched, and others may lie lower. At +2, which was searched less widely, the pair is H₂, or one H on metal with a hydroxyl near it. A formation energy has the Fermi level at the conduction edge, counts O from ½O₂ and H from ½H₂ at rest, and has Kumagai and Oba's correction for a charge's images. A level (q/q′) is the Fermi level at which those charges tie. Levels are counted from the same method's conduction edge in the perfect cell, with its atoms at rest, so a negative one is in the gap and a positive one in the band. A site that has no such form, as one that traps nothing, has no value. From each method's conduction edge, 29 levels lay on average 0.57 eV higher in r²SCAN than in the RPA with G₀W₀'s edge, and 0.40 higher in HSE06 (19 and 14% of G₀W₀'s gap). DD-PBE0's and HISS's differed from the RPA's by 2 and 5% of it (root mean squares), though their gaps are 17% wider. In a larger sample r²SCAN's offset from the RPA was about 60% greater in Ga₂O₃ than in In-rich films, and HSE06's 35% (from seven and eight levels), so both probably understate a fall in levels with Ga. Shallow forms may ionise in a larger cell, and are commonest in films with little Ga. We found no measured thermodynamic level or formation energy of this defect in an amorphous film, so those and their trends with composition are unchecked. HSE06's gap of amorphous InGaZnO₄ is 21% under measured ones, and DD-PBE0's and HISS's are 8 to 9% over."], "members": [{"member": "cell 1, site 81 (InGaZn2)", "r²SCAN": -0.05, "HSE06": -0.24, "DD-PBE0": -0.61, "HISS": -0.7}, {"member": "cell 2, site 93 (In2GaZn)", "r²SCAN": 0.43, "HSE06": 0.44, "DD-PBE0": 0.07, "HISS": 0.13, "HSE06, relaxed": 0.39}, {"member": "cell 3, site 116 (In3Ga)", "r²SCAN": 0.34, "HSE06": 0.19, "DD-PBE0": -0.19, "HISS": -0.24, "HSE06, relaxed": 0.15}, {"member": "cell 4, site 117 (In2Zn2)", "r²SCAN": 0.63, "HSE06": 0.5, "DD-PBE0": 0.14, "HISS": 0.17, "HSE06, relaxed": 0.47}, {"member": "cell 5, site 157 (InGaZn)", "r²SCAN": 0.45, "HSE06": 0.25, "DD-PBE0": -0.13, "HISS": -0.23, "HSE06, relaxed": 0.21}, {"member": "cell 6, site 87 (In3Zn)", "r²SCAN": -0.2, "HSE06": -0.35, "DD-PBE0": -0.72, "HISS": -0.73, "HSE06, relaxed": -0.37}, {"member": "cell 7, site 105 (In2Zn)", "r²SCAN": 0.39, "HSE06": 0.21, "DD-PBE0": -0.16, "HISS": -0.24, "HSE06, relaxed": 0.19}], "agreement": {"margin": 0.05, "all methods": {"on_each_member's_sign": {"agree": 3, "disagree": 3, "too_close_to_tell": 1}, "on_each_pair's_order": {"agree": 14, "disagree": 0, "too_close_to_tell": 7}}, "HSE06 against r²SCAN": {"on_each_member's_sign": {"agree": 6, "disagree": 0, "too_close_to_tell": 1}, "on_each_pair's_order": {"agree": 17, "disagree": 0, "too_close_to_tell": 4}, "mean_difference": -0.141, "mean_absolute_difference_as_percent_of_the_mean_size": 40.6, "mean_absolute_difference_in_changes_between_members_as_percent_of_their_mean_size": 21.8}, "DD-PBE0 against r²SCAN": {"on_each_member's_sign": {"agree": 3, "disagree": 3, "too_close_to_tell": 1}, "on_each_pair's_order": {"agree": 17, "disagree": 0, "too_close_to_tell": 4}, "mean_difference": -0.513, "mean_absolute_difference_as_percent_of_the_mean_size": 144.2, "mean_absolute_difference_in_changes_between_members_as_percent_of_their_mean_size": 23.2}, "HISS against r²SCAN": {"on_each_member's_sign": {"agree": 3, "disagree": 3, "too_close_to_tell": 1}, "on_each_pair's_order": {"agree": 14, "disagree": 0, "too_close_to_tell": 7}, "mean_difference": -0.547, "mean_absolute_difference_as_percent_of_the_mean_size": 153.8, "mean_absolute_difference_in_changes_between_members_as_percent_of_their_mean_size": 45.3}, "HSE06, relaxed against r²SCAN": {"on_each_member's_sign": {"agree": 6, "disagree": 0}, "on_each_pair's_order": {"agree": 11, "disagree": 0, "too_close_to_tell": 4}, "mean_difference": -0.167, "mean_absolute_difference_as_percent_of_the_mean_size": 41.0, "mean_absolute_difference_in_changes_between_members_as_percent_of_their_mean_size": 25.2}}}, {"quantity": "the barrier of the lowest hop found at charge 0 (H moves among the metals), in eV", "methods_and_checks": ["Plane-wave PAW DFT, in periodic amorphous cells of about 72 metal atoms that a learned potential quenched and r²SCAN relaxed. r²SCAN found the structures, and the hybrids are single points there. DD-PBE0 has 1/ε∞ of exact exchange, and HISS is a double range-separated hybrid. \"HSE06, relaxed\" is no single point, but has each structure converged again in HSE06. At each charge DFT relaxed starting structures about the site, and for a full shell that stayed there a learned potential proposed more. The lowest form at the site was taken, which needn't be the lowest in the cell. Where hops were searched, it then settled, step by step, into any lower minimum that it reaches with its electrons kept, either over less than 0.2 eV or, if that minimum is no hop away, by a way no higher than its lowest hop. Values are for the settled form unless they say otherwise. At charge 0 only forms with both H on metals were searched, and others may lie lower. At +2, which was searched less widely, the pair is H₂, or one H on metal with a hydroxyl near it. A hop moves an O or H by over 1.5 Å to another site, or changes what an H is bonded to. It keeps any trapped electrons at every minimum and saddle on its way, and in r²SCAN has a barrier back of at least 0.15 eV. Its barrier is r²SCAN's highest saddle over the start, with no zero-point energy or correction for images. Where it has several, those within 0.1 eV of that one were tested too, and some lower ones, as where its prefactor is large. Its rate adds the waiting time over any of them that lengthens the wait by a quarter or more in some method. An untested one may still be the slowest. A rate is along that one way, and counts no time in any minimum but the start. A hop's end may fall further. A single hop may be undone, so these aren't the activation energies of diffusion. A hop is a site's lowest of its sort in r²SCAN, even where the defect would sooner ionise. A site has no value where none of that sort was converged, and may have none where its search suggests a lower one, so those that have one needn't be typical. Nor has it one in a method in which the hop is shallow, with a filled level at its start or a counted saddle over the conduction edge or within 0.3 eV of it. Against the RPA at the same structures, 36 barriers of defects with H were on average 12% lower in r²SCAN, and 7 to 8% in HSE06 and DD-PBE0, while HISS's scattered by 12%. For 24 of bare vacancies, the root mean square difference was 5% in HSE06 and DD-PBE0, 10% in r²SCAN and 14% in HISS. Converged again in cells eight times as large, in r²SCAN at the lower cutoff, 61 barriers moved by 0.10 eV (root mean square; 12% of their mean), and most where the defect rearranges the film widely. Nine more had saddles whose filled level lay over r²SCAN's conduction edge or within 0.3 eV of it, and at least four of those ionised. Even with their electrons kept at the defect, the nine fell by 25% on average (17% in HSE06 at those structures), and two by over 75%. We found no measured barrier or rate that is known to be this defect's, so these values are unchecked. Models of films' anneals and transistors' drift that were built on like calculations have missed their tests against measurements."], "members": [{"member": "cell 1, site 81 (InGaZn2)", "r²SCAN": 0.33, "HSE06": 0.38, "DD-PBE0": 0.39, "HISS": 0.44, "HSE06, relaxed": 0.38}, {"member": "cell 2, site 93 (In2GaZn)", "r²SCAN": 0.58, "HSE06": 0.63, "DD-PBE0": 0.65, "HISS": 0.78, "HSE06, relaxed": 0.65}, {"member": "cell 3, site 116 (In3Ga)", "r²SCAN": 0.6, "HSE06": 0.53, "DD-PBE0": 0.53, "HISS": 0.5, "HSE06, relaxed": 0.55}, {"member": "cell 4, site 117 (In2Zn2)", "r²SCAN": 0.43, "HSE06": 0.5, "DD-PBE0": 0.51, "HISS": 0.65, "HSE06, relaxed": 0.5}, {"member": "cell 5, site 157 (InGaZn)", "r²SCAN": 0.56, "HSE06": 0.44, "DD-PBE0": 0.42, "HISS": 0.28}, {"member": "cell 6, site 87 (In3Zn)", "r²SCAN": 0.92, "HSE06": 0.82, "DD-PBE0": 0.82, "HISS": 0.76, "HSE06, relaxed": 0.81}, {"member": "cell 7, site 105 (In2Zn)", "r²SCAN": 0.35, "HSE06": 0.43, "DD-PBE0": 0.44, "HISS": 0.55, "HSE06, relaxed": 0.42}], "agreement": {"margin": 0.05, "all methods": {"on_each_member's_sign": {"agree": 7, "disagree": 0}, "on_each_pair's_order": {"agree": 11, "disagree": 4, "too_close_to_tell": 6}}, "HSE06 against r²SCAN": {"on_each_member's_sign": {"agree": 7, "disagree": 0}, "on_each_pair's_order": {"agree": 14, "disagree": 1, "too_close_to_tell": 6}, "mean_difference": -0.00571, "mean_absolute_difference_as_percent_of_the_mean_size": 14.3, "mean_absolute_difference_in_changes_between_members_as_percent_of_their_mean_size": 43.8}, "DD-PBE0 against r²SCAN": {"on_each_member's_sign": {"agree": 7, "disagree": 0}, "on_each_pair's_order": {"agree": 13, "disagree": 1, "too_close_to_tell": 7}, "mean_difference": -0.00143, "mean_absolute_difference_as_percent_of_the_mean_size": 16.2, "mean_absolute_difference_in_changes_between_members_as_percent_of_their_mean_size": 49.2}, "HISS against r²SCAN": {"on_each_member's_sign": {"agree": 7, "disagree": 0}, "on_each_pair's_order": {"agree": 11, "disagree": 4, "too_close_to_tell": 6}, "mean_difference": 0.0271, "mean_absolute_difference_as_percent_of_the_mean_size": 33.7, "mean_absolute_difference_in_changes_between_members_as_percent_of_their_mean_size": 104.1}, "HSE06, relaxed against r²SCAN": {"on_each_member's_sign": {"agree": 6, "disagree": 0}, "on_each_pair's_order": {"agree": 12, "disagree": 0, "too_close_to_tell": 3}, "mean_difference": 0.0167, "mean_absolute_difference_as_percent_of_the_mean_size": 13.1, "mean_absolute_difference_in_changes_between_members_as_percent_of_their_mean_size": 33.2}}}, {"quantity": "the barrier of the lowest hop found at charge 0 (from two H on metals to one H on metal and a hydroxyl), in eV", "methods_and_checks": ["Plane-wave PAW DFT, in periodic amorphous cells of about 72 metal atoms that a learned potential quenched and r²SCAN relaxed. r²SCAN found the structures, and the hybrids are single points there. DD-PBE0 has 1/ε∞ of exact exchange, and HISS is a double range-separated hybrid. \"HSE06, relaxed\" is no single point, but has each structure converged again in HSE06. At each charge DFT relaxed starting structures about the site, and for a full shell that stayed there a learned potential proposed more. The lowest form at the site was taken, which needn't be the lowest in the cell. Where hops were searched, it then settled, step by step, into any lower minimum that it reaches with its electrons kept, either over less than 0.2 eV or, if that minimum is no hop away, by a way no higher than its lowest hop. Values are for the settled form unless they say otherwise. At charge 0 only forms with both H on metals were searched, and others may lie lower. At +2, which was searched less widely, the pair is H₂, or one H on metal with a hydroxyl near it. A hop moves an O or H by over 1.5 Å to another site, or changes what an H is bonded to. It keeps any trapped electrons at every minimum and saddle on its way, and in r²SCAN has a barrier back of at least 0.15 eV. Its barrier is r²SCAN's highest saddle over the start, with no zero-point energy or correction for images. Where it has several, those within 0.1 eV of that one were tested too, and some lower ones, as where its prefactor is large. Its rate adds the waiting time over any of them that lengthens the wait by a quarter or more in some method. An untested one may still be the slowest. A rate is along that one way, and counts no time in any minimum but the start. A hop's end may fall further. A single hop may be undone, so these aren't the activation energies of diffusion. A hop is a site's lowest of its sort in r²SCAN, even where the defect would sooner ionise. A site has no value where none of that sort was converged, and may have none where its search suggests a lower one, so those that have one needn't be typical. Nor has it one in a method in which the hop is shallow, with a filled level at its start or a counted saddle over the conduction edge or within 0.3 eV of it. Against the RPA at the same structures, 36 barriers of defects with H were on average 12% lower in r²SCAN, and 7 to 8% in HSE06 and DD-PBE0, while HISS's scattered by 12%. For 24 of bare vacancies, the root mean square difference was 5% in HSE06 and DD-PBE0, 10% in r²SCAN and 14% in HISS. Converged again in cells eight times as large, in r²SCAN at the lower cutoff, 61 barriers moved by 0.10 eV (root mean square; 12% of their mean), and most where the defect rearranges the film widely. Nine more had saddles whose filled level lay over r²SCAN's conduction edge or within 0.3 eV of it, and at least four of those ionised. Even with their electrons kept at the defect, the nine fell by 25% on average (17% in HSE06 at those structures), and two by over 75%. We found no measured barrier or rate that is known to be this defect's, so these values are unchecked. Models of films' anneals and transistors' drift that were built on like calculations have missed their tests against measurements."], "members": [{"member": "cell 1, site 81 (InGaZn2)", "r²SCAN": 1.29, "HSE06": 1.36, "DD-PBE0": 1.39, "HISS": 1.61, "HSE06, relaxed": 1.36}, {"member": "cell 2, site 93 (In2GaZn)", "r²SCAN": 1.57, "HSE06": 1.7, "DD-PBE0": 1.74, "HISS": 2.05, "HSE06, relaxed": 1.72}, {"member": "cell 3, site 116 (In3Ga)", "r²SCAN": 1.11, "HSE06": 1.16, "DD-PBE0": 1.19, "HISS": 1.36, "HSE06, relaxed": 1.17}, {"member": "cell 4, site 117 (In2Zn2)", "HSE06": 0.79, "DD-PBE0": 0.82, "HISS": 0.97, "HSE06, relaxed": 0.8}, {"member": "cell 5, site 157 (InGaZn)", "r²SCAN": 1.42, "HSE06": 1.41, "DD-PBE0": 1.42, "HISS": 1.56, "HSE06, relaxed": 1.41}, {"member": "cell 6, site 87 (In3Zn)", "HSE06": 1.58, "DD-PBE0": 1.62, "HISS": 1.84, "HSE06, relaxed": 1.58}, {"member": "cell 7, site 105 (In2Zn)", "HSE06": 0.84, "DD-PBE0": 0.83, "HISS": 0.75, "HSE06, relaxed": 0.84}], "agreement": {"margin": 0.05, "all methods": {"on_each_member's_sign": {"agree": 7, "disagree": 0}, "on_each_pair's_order": {"agree": 19, "disagree": 0, "too_close_to_tell": 2}}, "DD-PBE0 against HSE06": {"on_each_member's_sign": {"agree": 7, "disagree": 0}, "on_each_pair's_order": {"agree": 19, "disagree": 0, "too_close_to_tell": 2}, "mean_difference": 0.0243, "mean_absolute_difference_as_percent_of_the_mean_size": 2.1, "mean_absolute_difference_in_changes_between_members_as_percent_of_their_mean_size": 4.7}, "HISS against HSE06": {"on_each_member's_sign": {"agree": 7, "disagree": 0}, "on_each_pair's_order": {"agree": 19, "disagree": 0, "too_close_to_tell": 2}, "mean_difference": 0.186, "mean_absolute_difference_as_percent_of_the_mean_size": 16.7, "mean_absolute_difference_in_changes_between_members_as_percent_of_their_mean_size": 36.1}, "HSE06, relaxed against HSE06": {"on_each_member's_sign": {"agree": 7, "disagree": 0}, "on_each_pair's_order": {"agree": 19, "disagree": 0, "too_close_to_tell": 2}, "mean_difference": 0.00571, "mean_absolute_difference_as_percent_of_the_mean_size": 0.5, "mean_absolute_difference_in_changes_between_members_as_percent_of_their_mean_size": 2.0}, "r²SCAN against HSE06": {"on_each_member's_sign": {"agree": 4, "disagree": 0}, "on_each_pair's_order": {"agree": 5, "disagree": 0, "too_close_to_tell": 1}, "mean_difference": -0.06, "mean_absolute_difference_as_percent_of_the_mean_size": 4.6, "mean_absolute_difference_in_changes_between_members_as_percent_of_their_mean_size": 26.3}}}, {"quantity": "the barrier of the lowest hop found at charge 0 (from two H on metals to H₂), in eV", "methods_and_checks": ["Plane-wave PAW DFT, in periodic amorphous cells of about 72 metal atoms that a learned potential quenched and r²SCAN relaxed. r²SCAN found the structures, and the hybrids are single points there. DD-PBE0 has 1/ε∞ of exact exchange, and HISS is a double range-separated hybrid. \"HSE06, relaxed\" is no single point, but has each structure converged again in HSE06. At each charge DFT relaxed starting structures about the site, and for a full shell that stayed there a learned potential proposed more. The lowest form at the site was taken, which needn't be the lowest in the cell. Where hops were searched, it then settled, step by step, into any lower minimum that it reaches with its electrons kept, either over less than 0.2 eV or, if that minimum is no hop away, by a way no higher than its lowest hop. Values are for the settled form unless they say otherwise. At charge 0 only forms with both H on metals were searched, and others may lie lower. At +2, which was searched less widely, the pair is H₂, or one H on metal with a hydroxyl near it. A hop moves an O or H by over 1.5 Å to another site, or changes what an H is bonded to. It keeps any trapped electrons at every minimum and saddle on its way, and in r²SCAN has a barrier back of at least 0.15 eV. Its barrier is r²SCAN's highest saddle over the start, with no zero-point energy or correction for images. Where it has several, those within 0.1 eV of that one were tested too, and some lower ones, as where its prefactor is large. Its rate adds the waiting time over any of them that lengthens the wait by a quarter or more in some method. An untested one may still be the slowest. A rate is along that one way, and counts no time in any minimum but the start. A hop's end may fall further. A single hop may be undone, so these aren't the activation energies of diffusion. A hop is a site's lowest of its sort in r²SCAN, even where the defect would sooner ionise. A site has no value where none of that sort was converged, and may have none where its search suggests a lower one, so those that have one needn't be typical. Nor has it one in a method in which the hop is shallow, with a filled level at its start or a counted saddle over the conduction edge or within 0.3 eV of it. Against the RPA at the same structures, 36 barriers of defects with H were on average 12% lower in r²SCAN, and 7 to 8% in HSE06 and DD-PBE0, while HISS's scattered by 12%. For 24 of bare vacancies, the root mean square difference was 5% in HSE06 and DD-PBE0, 10% in r²SCAN and 14% in HISS. Converged again in cells eight times as large, in r²SCAN at the lower cutoff, 61 barriers moved by 0.10 eV (root mean square; 12% of their mean), and most where the defect rearranges the film widely. Nine more had saddles whose filled level lay over r²SCAN's conduction edge or within 0.3 eV of it, and at least four of those ionised. Even with their electrons kept at the defect, the nine fell by 25% on average (17% in HSE06 at those structures), and two by over 75%. We found no measured barrier or rate that is known to be this defect's, so these values are unchecked. Models of films' anneals and transistors' drift that were built on like calculations have missed their tests against measurements."], "members": [{"member": "cell 1, site 81 (InGaZn2)", "HSE06": 2.26, "DD-PBE0": 2.32, "HISS": 2.63, "HSE06, relaxed": 2.27}, {"member": "cell 2, site 93 (In2GaZn)", "r²SCAN": 1.76, "HSE06": 1.8, "DD-PBE0": 1.83, "HISS": 2.02, "HSE06, relaxed": 1.83}, {"member": "cell 3, site 116 (In3Ga)", "HSE06": 1.6, "DD-PBE0": 1.63, "HISS": 1.84, "HSE06, relaxed": 1.6}, {"member": "cell 5, site 157 (InGaZn)", "r²SCAN": 1.06, "HSE06": 1.12, "DD-PBE0": 1.14, "HISS": 1.23, "HSE06, relaxed": 1.13}, {"member": "cell 6, site 87 (In3Zn)", "HSE06": 1.31, "DD-PBE0": 1.34, "HISS": 1.43, "HSE06, relaxed": 1.31}, {"member": "cell 7, site 105 (In2Zn)", "r²SCAN": 1.29, "HSE06": 1.45, "DD-PBE0": 1.51, "HISS": 1.77, "HSE06, relaxed": 1.46}], "agreement": {"margin": 0.05, "all methods": {"on_each_member's_sign": {"agree": 6, "disagree": 0}, "on_each_pair's_order": {"agree": 15, "disagree": 0}}, "DD-PBE0 against HSE06": {"on_each_member's_sign": {"agree": 6, "disagree": 0}, "on_each_pair's_order": {"agree": 15, "disagree": 0}, "mean_difference": 0.0383, "mean_absolute_difference_as_percent_of_the_mean_size": 2.4, "mean_absolute_difference_in_changes_between_members_as_percent_of_their_mean_size": 4.0}, "HISS against HSE06": {"on_each_member's_sign": {"agree": 6, "disagree": 0}, "on_each_pair's_order": {"agree": 15, "disagree": 0}, "mean_difference": 0.23, "mean_absolute_difference_as_percent_of_the_mean_size": 14.5, "mean_absolute_difference_in_changes_between_members_as_percent_of_their_mean_size": 26.2}, "HSE06, relaxed against HSE06": {"on_each_member's_sign": {"agree": 6, "disagree": 0}, "on_each_pair's_order": {"agree": 15, "disagree": 0}, "mean_difference": 0.01, "mean_absolute_difference_as_percent_of_the_mean_size": 0.6, "mean_absolute_difference_in_changes_between_members_as_percent_of_their_mean_size": 2.5}, "r²SCAN against HSE06": {"on_each_member's_sign": {"agree": 3, "disagree": 0}, "on_each_pair's_order": {"agree": 3, "disagree": 0}, "mean_difference": -0.0867, "mean_absolute_difference_as_percent_of_the_mean_size": 5.9, "mean_absolute_difference_in_changes_between_members_as_percent_of_their_mean_size": 17.6}}}]}